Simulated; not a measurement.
{"formula": "Sr2HoSbO6", "space_group": "P2_1/c", "property": "lattice thermal conductivity", "of": {"temperature_K": 600}, "method": {"name": "the phonons' Boltzmann equation with three-phonon, four-phonon and isotope scattering, and wave-like tunnelling between branches, on forces from r²SCAN", "program": "Our DFT code, phono3py 4.13 and FourPhonon 1.3, with our own scripts for the force constants", "known_error": "In our test of r²SCAN near 300 K on 7 crystals with such strongly damped phonons, it was typically a factor of 1.4 from the measured value, and mostly too low."}, "notes": ["The crystal is taken as perfectly ordered, and any mixing of its elements on one kind of site, as in a solid solution, would usually lower the conductivity, and greatly if their masses differ widely.", "The conductivity is a mean over directions, for the perfect lattice as it is at 0 K, whether or not that survives to this temperature.", "The force constants were fitted to the forces in 70 randomly displaced supercells, with Born charges found by perturbation theory in our DFT code with r²SCAN.", "The strongest bonds set the cubic forces' share, which says little of a loosely held atom.", "The carriers' medians are weighted by the heat that each mode carries, and that of the free path needn't be the product of the other two. These medians follow whichever modes still carry the heat, so more scattering can raise them.", "Branches are counted from the lowest at each wavevector.", "The phonons' mesh has 405 wavevectors, and a listed mode's share of the heat is that of all its equivalent wavevectors together. The modes nearest Γ also stand for the longer waves that the mesh misses, so their shares, and those of the lowest frequencies, depend on the mesh. The four-phonon rates are sampled at random, so the lifetime and share of a mode that is scattered mostly that way can be far off.", "Tunnelling between branches is in the conductivity, and is left out of the shares of the heat and of the medians.", "The 4f levels of Ho, which scatter phonons and hold heat in a real crystal, are left out.", "Wavevectors q are in the reciprocal axes of the conventional cell.", "Our tests of these vibrations against measurement had no crystal with a partly filled 4f shell in the core.", "The values leave out spin–orbit coupling.", "The remaining notes are on the crystal's structure and ground state.", "Ho is calculated as trivalent, with its 4f electrons held in the core, so their moment and levels are left out. Its PAW file is pslibrary's, regenerated with an added f projector that was set by agreement with VASP.", "The gap in r²SCAN is usually too narrow, but the 4f levels that are left out, above all Pr's and Tb's, can really lie inside a wide gap, and make the real one narrower still.", "The ground state's values with spin–orbit coupling are our DFT code's without it, plus the changes that VASP finds in r²SCAN, since our DFT code can't add it with our PAW files that hold 4f electrons in the core."], "caution": "Some of these results are doubtful; see the notes after them.", "values": {"conductivity_W_per_m_K": 2.0, "conductivity_by_axis_W_per_m_K": {"a": 1.9, "b": 1.9, "c": 1.9}, "principal_conductivities_W_per_m_K": [1.9, 1.9, 2.0], "isotopically_pure_conductivity_W_per_m_K": 2.0, "conductivity_in_100_nm_grains_W_per_m_K": 1.7, "conductivity_by_axis_within_one_100_nm_grain_W_per_m_K": {"a": 1.7, "b": 1.6, "c": 1.7}, "frequency_below_which_heat_is_carried_in_100_nm_grains_cm-1": {"50%": 63, "90%": 249}, "percent_of_heat_by_the_lowest_three_branches_in_100_nm_grains": 61, "lattice_thermal_diffusivity_mm2_per_s": 0.7, "isochoric_heat_capacity_MJ_per_m3_K": 2.79, "heat_carriers": {"median_free_path_nm": 14, "median_speed_km_per_s": 2.9, "median_lifetime_ps": 4.5, "percent_of_heat_capacity_that_carries_half_the_heat": 0.42}, "frequency_below_which_heat_is_carried_cm-1": {"50%": 59, "90%": 201}, "percent_of_heat_by_frequency_cm-1": {"0 to 50": 42, "50 to 100": 31, "100 to 150": 12, "150 to 200": 6, "200 to 250": 2, "250 to 300": 1, "300 to 350": 1, "350 to 400": 1, "over 400": 5}, "percent_of_heat_by_branch": {"1": 23, "2": 21, "3": 25, "4": 1, "5": 2, "6": 0, "7 to 60": 28}, "modes_that_carry_the_most_heat": [{"branch": 3, "at": "q = (0, 1/9, 0)", "equivalent_wavevectors": 2, "frequency_cm-1": 38, "speed_km_per_s": 5.8, "lifetime_ps": 12, "percent_of_heat": 3.5}, {"branch": 3, "at": "q = (0, 1/9, 1/5)", "equivalent_wavevectors": 4, "frequency_cm-1": 63, "speed_km_per_s": 5.8, "lifetime_ps": 6.0, "percent_of_heat": 3.3}, {"branch": 3, "at": "q = (1/9, 0, 0)", "equivalent_wavevectors": 2, "frequency_cm-1": 46, "speed_km_per_s": 5.7, "lifetime_ps": 9.9, "percent_of_heat": 3.2}, {"branch": 3, "at": "q = (1/9, 0, −1/5)", "equivalent_wavevectors": 2, "frequency_cm-1": 44, "speed_km_per_s": 5.8, "lifetime_ps": 9.3, "percent_of_heat": 3.1}, {"branch": 3, "at": "q = (0, 0, 1/5)", "equivalent_wavevectors": 2, "frequency_cm-1": 52, "speed_km_per_s": 6.1, "lifetime_ps": 7.5, "percent_of_heat": 2.9}, {"branch": 3, "at": "q = (1/9, 1/9, −1/5)", "equivalent_wavevectors": 4, "frequency_cm-1": 59, "speed_km_per_s": 5.7, "lifetime_ps": 5.3, "percent_of_heat": 2.8}, {"branch": 3, "at": "q = (1/9, 1/9, 0)", "equivalent_wavevectors": 4, "frequency_cm-1": 62, "speed_km_per_s": 5.8, "lifetime_ps": 4.5, "percent_of_heat": 2.5}, {"branch": 1, "at": "q = (0, 1/9, 0)", "equivalent_wavevectors": 2, "frequency_cm-1": 22, "speed_km_per_s": 3.4, "lifetime_ps": 24, "percent_of_heat": 2.3}], "heat_capacity_weighted_anharmonic_linewidth_percent_of_frequency": 5.7, "cubic_forces_at_classical_thermal_displacements_percent_of_harmonic": 20, "four_phonon_percent_of_heat_carrying_phonons_scattering": 16, "tunnelling_percent_of_conductivity": 28}, "structure": {"cell": {"a": 5.804, "b": 5.847, "c": 10.051, "beta": 125.07}, "sites": [["Sr", "4e", 0.2578, 0.0315, 0.7505], ["Ho", "2a", 0, 0, 0], ["Sb", "2d", 0.5, 0, 0.5], ["O", "4e", 0.1905, 0.0187, 0.2642], ["O", "4e", 0.2675, 0.7023, 0.038], ["O", "4e", 0.3406, 0.228, 0.04]], "relaxed_in": "r²SCAN", "starting_structure": "a calculated one from the Materials Project"}, "ground_state": {"method": "r²SCAN", "program": "our DFT code", "energy_above_hull_meV_per_atom": 0, "magnetic_order_without_4f_moments": "none"}, "notes_on_the_results": {"notes": ["The direction of the lowest principal value lies 24° from a.", "The conductivity would be 15% higher without four-phonon scattering, and unchanged in the relaxation-time approximation.", "Our own correction for the longest sound waves, which phono3py's mesh samples poorly, gives 13% of the conductivity.", "The grains' walls are taken to scatter every phonon. The conductivity in grains includes 0.55 W/(m K) of tunnelling, which was calculated again with the walls' scattering added to the modes' widths. The values by axis within one grain include tunnelling.", "Tunnelling isn't calculated again for the mean values without four-phonon scattering and with one isotope of each element, but is held at 0.55 W/(m K).", "By the fitted force constants, the lowest optical mode at Γ is 89 cm⁻¹, with 43% of its kinetic energy on Sr, 34% on Ho, 11% on O and 11% on Sb; and the lowest mode of the waves that double the cell, at q = (0, 0, 1/2), is 61 cm⁻¹, with 36% of its kinetic energy on Sr, 32% on Ho, 17% on Sb and 15% on O. A mode can be low because its atoms are heavy, so these shares needn't show which atom is held most loosely.", "At 600 K its phonons are strongly damped. Heat then also shifts their frequencies, which is left out, and can change the value by a third or more.", "A separate calculation of its harmonic spectrum, by frozen waves, found no imaginary mode at its own wavevectors.", "The remaining notes are on the crystal's structure and ground state.", "Learned potentials relaxed some other structures of this formula and put them higher, and DFT didn't calculate them, so one may still be lower."]}, "run_times": {"this_property": ["Drawing of randomly displaced supercells: 2 s on 4 vCPUs (Intel Xeon).", "Our DFT code, r²SCAN single point, 70 runs: from 8 s (100 atoms, 2 k-points) to 30 s (100 atoms, 9 k-points) on 16 vCPUs (AMD EPYC), summing to 17 min.", "Our DFT code, r²SCAN single point, 4 runs: from 23 s (60 atoms, 4 k-points) to 26 s (80 atoms, 2 k-points) on 4 vCPUs (AMD EPYC), summing to 98 s.", "Our DFT code, r²SCAN DFPT permittivity and Born charges with their ground state (20 atoms, 36 k-points, 144-point k-mesh for the field's response in a reduced basis): 2.5 min on 16 vCPUs (AMD EPYC).", "phono3py and FourPhonon, phonon Boltzmann transport with three-phonon scattering and randomly sampled four-phonon processes, after a fit of force constants to given forces (20 atoms, 405 three-phonon q-points): 6.9 min on 16 vCPUs (AMD EPYC).", "Together these used 7.1 vCPU-hours."]}}